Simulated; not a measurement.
{"material": "amorphous SiO₂/largely crystalline HfO₂ with an oxide layer of 50% Be and 50% Tm", "family": "dipole layers between amorphous silica and largely crystalline hafnia", "design": {"dopant": "Be", "codopant": "Tm", "share": 50}, "added_cations_1e14_per_cm2": {"Be": 3.63, "Tm": 3.63}, "method": "Learned potentials made this structure. NEP89 quenched the two films, and PET-MAD relaxed them, and then, with every mass set to 25 u, melted the middle of the stack at 5000 K, held it at 3200 K for 4.5 ps, cooled it to 1400 K in 9 ps and then to 100 K, and relaxed it. r²SCAN in our DFT code at 500 eV (PAW, Γ point, dipole correction) then relaxed it for up to 12 steps, towards 0.12 eV/Å. Atoms tagged 0 stayed where the potentials put them, and those tagged 2 moved as one body. The undoped stacks' and crystalline oxides' values were calculated beforehand in our DFT code, with the same PAW files. A threshold shift is the vacuum step of a blank, which is the same stack with a layer of HfO₂, less this stack's. The learned potential is poor for open 4f shells, so it melted Lu in place of Tm, and only the DFT relaxation tells the two apart. There Tm is trivalent, with its 4f electrons held in the core, so their levels are left out of the gap.", "check_against_measurements": "This method missed its check: for six elements, differences between mean shifts were 0.32 V off, where 0.25 was allowed and predicting no change gives 0.44. That supports a large change's direction, and not its size. The other quantities are unchecked. No measured shift was compared for Be. No measured shift was compared for Tm.", "limits": "There is no silicon channel, gate metal or fixed charge, and the layer was put at the interface by hand. The potentials have no explicit long-range electrostatics. PET-MAD's energies favour large dipoles more than r²SCAN's do, so it probably exaggerates differences between layers. The slab's free faces can set its gap. The melt's height is fixed by an assumed volume for each oxide, which the added thickness mostly repeats.", "note": "This is one small glass. Its step scatters from glass to glass by 0.6 to 1.2 V, depending on the layer, so only the mean of many is a prediction. A state's shares are as our DFT code divides it among the atoms, and another division would give other shares.", "caution": "Some of these results are doubtful; see the notes after them.", "zero_of_the_shifts": "The blank only adds HfO₂ to HfO₂, which should shift nothing, yet its vacuum step lies 0.26 ± 0.05 V from that of the stack with no layer, for an unknown cause. So the zero of these shifts is unsure by about that much, and those from the blank were mostly more negative than the measured ones. This layer's mean shift is negative from the blank and positive from the stack with no layer, so the calculation doesn't show which way it moves a threshold.", "threshold_shift_of_all_cells_V": {"mean": -0.06, "standard_error": 0.083, "cells": 127, "mean_from_the_stack_with_no_layer": 0.203}, "r2SCAN": {"vacuum_step_hafnia_less_silica_eV": -3.336, "slab_gap_eV": 2.211, "highest_filled_state_shares": {"O": 0.96, "Si": 0.04, "Hf": 0.0, "Tm": 0.0, "Be": 0.0}, "lowest_empty_state_shares": {"O": 0.39, "Si": 0.0, "Hf": 0.6, "Tm": 0.0, "Be": 0.0}, "threshold_shift_V": 2.338, "largest_force_left_eV_per_angstrom": 0.105, "dopants": {"Be": {"effective_coordination_number": 2.93, "oxygen_bond_angstrom": 1.541, "share_of_its_oxygens_on_Si": 0.73, "share_of_its_oxygens_on_Hf": 0.36}, "Tm": {"effective_coordination_number": 5.6, "oxygen_bond_angstrom": 2.236, "share_of_its_oxygens_on_Si": 0.47, "share_of_its_oxygens_on_Hf": 0.63}}, "Si_O_Si_bridges": 40, "oxygens_on_one_Si": 16, "O_O_bonds": 0}, "structure_from_the_learned_potentials": {"cell_angstrom": [10.5, 10.5, 28.0], "elements": "O O Si Si Si Si O Si O O O Si O O O O O O O O Si Si Si Si O O O O O O O Si O O O O O O Si O Si O O O Si Si Si Si O O Si Si Si O O O Si O O O O O O Si Si Si O O O O O O Hf O O O Hf O Hf O O Hf Hf O Hf O O O O Hf O Hf Hf O O O O O O O O O O O O O O O O Hf O O Hf Hf O Hf O O O O Hf Hf Hf O Hf Hf Hf Hf O O O O O O Hf O O O O Hf Hf O O Hf O Tm O O O O Be O Be Tm O Tm Be O O Be Tm O", "tags": "010000111110011101010010010000100010011011011011111011111011000100110000112111222221222122211122112221212111111212222112121212211211222112112121111111111111111111", "positions_angstrom": [[1.488, 1.186, 6.808], [3.778, 0.975, 10.246], [5.208, 3.607, 6.152], [2.001, 6.512, 8.373], [0.108, 1.765, 7.502], [2.524, 10.424, 6.582], [9.458, 2.643, 13.81], [8.427, 1.882, 12.779], [3.054, 0.546, 12.911], [5.858, 9.932, 12.791], [7.394, 2.965, 12.211], [10.142, 4.735, 7.802], [2.964, 9.984, 8.101], [7.257, 8.848, 10.824], [4.659, 8.951, 9.415], [7.685, 0.978, 13.967], [0.076, 7.246, 5.008], [10.43, 8.182, 13.148], [6.92, 10.474, 6.021], [5.852, 2.954, 18.982], [5.449, 0.636, 6.354], [6.545, 5.991, 6.294], [5.219, 4.98, 14.027], [3.738, 6.014, 6.017], [5.057, 3.62, 7.768], [6.29, 3.775, 10.0], [7.717, 6.801, 5.538], [5.443, 2.107, 5.675], [2.614, 6.814, 5.184], [1.752, 9.341, 5.65], [2.634, 7.165, 9.745], [5.653, 4.68, 8.832], [9.348, 0.839, 6.993], [1.266, 7.563, 7.377], [9.705, 9.747, 10.063], [9.539, 5.99, 6.982], [3.376, 6.123, 7.602], [7.006, 7.681, 13.266], [9.046, 5.888, 10.318], [9.103, 8.836, 6.123], [6.229, 8.542, 12.096], [0.016, 1.649, 9.12], [10.342, 3.314, 7.022], [9.226, 1.271, 11.536], [6.762, 4.243, 11.478], [9.23, 7.217, 5.938], [2.083, 0.798, 14.116], [0.275, 8.995, 14.518], [4.854, 5.886, 9.71], [9.265, 4.705, 9.204], [10.346, 0.686, 10.466], [4.172, 0.146, 8.98], [4.3, 7.463, 10.027], [9.423, 5.878, 14.073], [7.792, 5.466, 11.238], [4.919, 7.684, 11.546], [10.44, 6.577, 12.965], [7.96, 9.428, 8.218], [1.253, 0.582, 11.145], [8.895, 7.302, 9.557], [6.523, 4.466, 5.726], [3.907, 4.44, 5.589], [3.986, 0.092, 5.835], [8.4, 8.865, 9.689], [1.427, 7.761, 5.76], [8.323, 10.082, 6.791], [5.627, 4.769, 12.492], [10.243, 6.057, 11.45], [5.176, 6.732, 5.827], [1.083, 5.178, 8.413], [6.45, 5.825, 7.944], [5.37, 0.556, 7.974], [7.506, 1.826, 18.878], [6.396, 5.309, 15.115], [7.514, 4.264, 21.169], [3.501, 6.165, 17.041], [5.864, 9.761, 17.544], [7.774, 5.83, 17.222], [7.514, 8.045, 22.548], [0.519, 6.799, 20.967], [4.014, 4.27, 21.179], [5.765, 5.381, 21.452], [4.012, 8.048, 22.554], [9.188, 8.147, 18.989], [5.764, 0.137, 21.461], [0.514, 4.269, 21.178], [9.264, 1.499, 22.941], [7.655, 0.511, 17.276], [2.263, 1.504, 22.948], [4.014, 2.8, 22.572], [5.764, 1.501, 22.938], [0.547, 7.179, 18.914], [7.442, 7.06, 18.836], [1.952, 2.916, 18.786], [2.264, 9.196, 22.985], [2.264, 3.949, 22.992], [3.96, 3.504, 17.438], [0.598, 8.778, 17.564], [9.26, 3.945, 22.99], [0.517, 9.523, 21.168], [4.006, 1.551, 20.985], [4.087, 8.666, 17.239], [2.263, 6.754, 22.932], [7.399, 8.416, 17.092], [7.513, 1.547, 20.983], [9.248, 0.329, 19.348], [2.367, 8.219, 19.076], [2.181, 4.577, 15.539], [9.242, 5.674, 19.386], [9.231, 4.515, 17.7], [4.196, 0.714, 17.394], [4.002, 6.799, 20.968], [9.203, 9.542, 17.493], [0.516, 8.046, 22.553], [5.766, 9.192, 22.98], [2.264, 0.142, 21.466], [7.514, 9.519, 21.162], [0.47, 5.767, 17.437], [5.716, 5.716, 19.065], [4.012, 9.524, 21.169], [2.633, 6.544, 15.083], [0.514, 2.8, 22.573], [4.044, 2.04, 18.864], [9.265, 6.749, 22.92], [0.384, 1.606, 18.876], [9.264, 5.38, 21.452], [2.264, 5.386, 21.457], [4.06, 7.147, 18.808], [5.877, 0.427, 19.28], [5.767, 3.946, 22.991], [7.665, 3.139, 17.08], [2.179, 0.401, 19.143], [5.762, 6.752, 22.919], [0.516, 1.551, 20.986], [7.514, 2.798, 22.569], [2.326, 5.678, 19.333], [10.401, 0.786, 17.071], [9.263, 9.19, 22.978], [9.341, 2.939, 19.012], [2.386, 9.69, 17.504], [9.266, 0.136, 21.462], [5.785, 8.266, 19.055], [7.512, 6.793, 20.965], [2.241, 4.565, 17.638], [1.351, 5.949, 13.546], [8.85, 1.8, 15.743], [1.913, 2.437, 14.346], [1.613, 8.282, 15.189], [5.635, 10.441, 15.483], [4.222, 6.282, 14.093], [4.263, 0.469, 15.813], [0.602, 0.06, 14.198], [6.336, 0.081, 14.035], [5.894, 4.438, 17.181], [4.488, 3.649, 14.625], [0.344, 4.069, 14.388], [2.749, 0.687, 11.387], [10.226, 3.476, 16.301], [2.766, 0.266, 15.539], [3.03, 3.407, 14.835], [7.788, 7.015, 14.975], [9.437, 8.896, 15.47]]}, "structure_after_r2SCAN": {"cell_angstrom": [10.5, 10.5, 28.0], "elements": "O O Si Si Si Si O Si O O O Si O O O O O O O O Si Si Si Si O O O O O O O Si O O O O O O Si O Si O O O Si Si Si Si O O Si Si Si O O O Si O O O O O O Si Si Si O O O O O O Hf O O O Hf O Hf O O Hf Hf O Hf O O O O Hf O Hf Hf O O O O O O O O O O O O O O O O Hf O O Hf Hf O Hf O O O O Hf Hf Hf O Hf Hf Hf Hf O O O O O O Hf O O O O Hf Hf O O Hf O Tm O O O O Be O Be Tm O Tm Be O O Be Tm O", "tags": "010000111110011101010010010000100010011011011011111011111011000100110000112111222221222122211122112221212111111212222112121212211211222112112121111111111111111111", "positions_angstrom": [[1.488, 1.186, 6.808], [3.78, 1.032, 10.202], [5.208, 3.607, 6.152], [2.001, 6.512, 8.373], [0.108, 1.765, 7.502], [2.524, 10.424, 6.582], [9.598, 2.632, 13.56], [8.498, 1.862, 12.609], [3.176, 0.452, 12.78], [5.9, 10.004, 12.588], [7.439, 2.959, 12.148], [10.142, 4.735, 7.802], [2.964, 9.984, 8.101], [7.349, 8.823, 10.765], [4.649, 8.966, 9.432], [7.824, 0.932, 13.801], [0.076, 7.246, 5.008], [10.61, 8.253, 12.92], [6.92, 10.474, 6.021], [5.968, 2.884, 18.642], [5.449, 0.636, 6.354], [6.545, 5.991, 6.294], [5.364, 5.033, 13.838], [3.738, 6.014, 6.017], [5.057, 3.62, 7.768], [6.391, 3.756, 9.916], [7.717, 6.801, 5.538], [5.443, 2.107, 5.675], [2.614, 6.814, 5.184], [1.752, 9.341, 5.65], [2.644, 7.157, 9.752], [5.653, 4.68, 8.832], [9.348, 0.839, 6.993], [1.266, 7.563, 7.377], [9.827, 9.666, 9.98], [9.539, 5.99, 6.982], [3.376, 6.123, 7.602], [7.064, 7.783, 13.197], [9.083, 5.877, 10.244], [9.103, 8.836, 6.123], [6.276, 8.577, 11.985], [0.074, 1.642, 9.11], [10.342, 3.314, 7.022], [9.201, 1.202, 11.357], [6.841, 4.229, 11.38], [9.23, 7.217, 5.938], [2.201, 0.83, 13.936], [0.422, 9.049, 14.303], [4.855, 5.865, 9.714], [9.255, 4.657, 9.185], [10.402, 0.628, 10.387], [4.172, 0.146, 8.98], [4.308, 7.455, 10.006], [9.637, 5.951, 13.897], [7.88, 5.458, 11.24], [4.986, 7.668, 11.504], [10.622, 6.643, 12.759], [7.96, 9.428, 8.218], [1.268, 0.589, 11.161], [8.921, 7.269, 9.47], [6.523, 4.466, 5.726], [3.907, 4.44, 5.589], [3.986, 0.092, 5.835], [8.476, 8.838, 9.626], [1.427, 7.761, 5.76], [8.323, 10.082, 6.791], [5.631, 4.739, 12.303], [10.35, 6.062, 11.292], [5.176, 6.732, 5.827], [1.083, 5.178, 8.413], [6.45, 5.825, 7.944], [5.37, 0.556, 7.974], [7.635, 1.784, 18.571], [6.592, 5.332, 14.852], [7.66, 4.216, 20.867], [3.657, 6.111, 16.776], [6.013, 9.718, 17.262], [7.921, 5.775, 16.942], [7.661, 7.997, 22.246], [0.666, 6.75, 20.664], [4.161, 4.221, 20.876], [5.911, 5.332, 21.15], [4.159, 8.0, 22.252], [9.314, 8.082, 18.736], [5.911, 0.088, 21.158], [0.661, 4.22, 20.876], [9.41, 1.451, 22.638], [7.815, 0.46, 16.994], [2.41, 1.456, 22.646], [4.16, 2.752, 22.27], [5.911, 1.453, 22.636], [0.689, 7.134, 18.631], [7.574, 6.99, 18.542], [2.062, 2.906, 18.506], [2.411, 9.148, 22.683], [2.41, 3.9, 22.689], [4.048, 3.452, 17.148], [0.726, 8.73, 17.332], [9.407, 3.896, 22.688], [0.663, 9.474, 20.866], [4.153, 1.502, 20.683], [4.22, 8.624, 16.936], [2.409, 6.705, 22.629], [7.554, 8.36, 16.823], [7.659, 1.498, 20.681], [9.401, 0.279, 19.066], [2.52, 8.177, 18.793], [2.312, 4.622, 15.252], [9.396, 5.606, 19.09], [9.372, 4.461, 17.395], [4.364, 0.666, 17.168], [4.149, 6.75, 20.666], [9.344, 9.491, 17.269], [0.662, 7.998, 22.251], [5.913, 9.144, 22.678], [2.411, 0.094, 21.164], [7.661, 9.471, 20.86], [0.604, 5.758, 17.138], [5.858, 5.653, 18.772], [4.159, 9.475, 20.866], [2.782, 6.602, 14.848], [0.66, 2.751, 22.27], [4.132, 2.018, 18.573], [9.412, 6.701, 22.618], [0.53, 1.578, 18.59], [9.411, 5.332, 21.15], [2.41, 5.338, 21.155], [4.206, 7.102, 18.51], [6.078, 0.345, 19.008], [5.914, 3.898, 22.689], [7.827, 3.087, 16.781], [2.328, 0.377, 18.865], [5.909, 6.704, 22.616], [0.662, 1.503, 20.683], [7.66, 2.749, 22.266], [2.457, 5.637, 19.044], [10.589, 0.72, 16.823], [9.409, 9.141, 22.676], [9.476, 2.887, 18.716], [2.512, 9.641, 17.215], [9.412, 0.088, 21.159], [5.926, 8.208, 18.758], [7.659, 6.744, 20.662], [2.356, 4.544, 17.341], [1.55, 6.028, 13.292], [9.085, 1.712, 15.48], [2.097, 2.474, 14.102], [1.77, 8.367, 14.989], [5.752, 10.429, 15.249], [4.393, 6.344, 13.93], [4.39, 0.461, 15.593], [0.692, 0.14, 14.057], [6.455, 0.08, 13.825], [6.006, 4.36, 16.818], [4.674, 3.728, 14.556], [0.496, 4.093, 14.079], [2.777, 0.67, 11.299], [10.432, 3.436, 16.028], [2.875, 0.329, 15.373], [3.192, 3.453, 14.625], [7.969, 7.056, 14.809], [9.587, 8.908, 15.241]]}, "notes_on_the_results": {"known_limit": "Where our DFT code holds a lanthanide's 4f shell in the core, it uses pslibrary's PAW files with an added f projector. That projector was set by agreement with VASP, so a repeat in VASP isn't wholly independent. "}, "run_times": ["melt and quench of 2 cells with the learned potential PET-MAD, 64 runs (162 atoms): 2,083 to 5,245 s each on 4 vCPUs (AMD EPYC, Intel Xeon).", "r²SCAN relaxation in our DFT code, 128 runs (162 atoms): 116 to 1,040 s each on 16 vCPUs (AMD EPYC, Intel Xeon).", "HSE06 single point in our DFT code, 4 runs (162 atoms): 441 to 1,067 s each on 16 vCPUs (AMD EPYC, Intel Xeon)."]}